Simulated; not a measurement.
{"formula": "LaSi2", "space_group": "I4_1/amd", "property": "surface energy and work function", "of": {"face": "(0 0 1)", "termination": "Si, with La at 1.17 Å beneath it as cut"}, "method": {"name": "r²SCAN on a slab", "program": "dft", "known_error": "In our r²SCAN tests, work functions were 0.2 eV too low on average and up to 0.7 (37 faces of 16 crystals), and five elements' mean surface energies within 21% of measurement; compounds' are untested."}, "notes": ["The surface stress is rough: in our test on one face of a metal, it went from 0.8 to 1.9 N/m with the mesh and the thickness.", "The cut breaks 20.8 La–Si (3.14 Å) and 10.4 Si–Si (2.44 Å) bonds per nm², for the two new faces together.", "The slab is bare and stoichiometric. A learned potential (PET-OMat) chose its cut and starting positions, from which r²SCAN relaxed it. A reconstruction may have been missed, and no other thickness was tried."], "caution": "The crystal's structure or ground state is in some doubt; see the notes after the results.", "values": {"surface_energy_J_per_m2": 0.95, "work_function_eV": 4.46, "tensile_surface_stress_averaged_over_directions_N_per_m": 2.3, "outer_atoms_move_out_from_slab_middle_A": {"Si": -0.04}}, "structure": {"origin_choice": 2, "cell": {"a": 4.381, "c": 13.667}, "sites": [["La", "4a", 0, 0.75, 0.125], ["Si", "8e", 0, 0.25, 0.2897]], "relaxed_in": "r²SCAN", "starting_structure": "a calculated one from the Materials Project", "slab": {"atoms": 12, "thickness_A": 13.7, "surface_cell": {"a": 4.38, "b": 4.38, "gamma": 90.0}}}, "ground_state": {"method": "r²SCAN", "program": "dft", "energy_above_hull_meV_per_atom": 0, "magnetic_order": "none"}, "notes_on_the_results": {"notes": ["The remaining notes are on the crystal's structure and ground state.", "Learned potentials relaxed some other structures of this formula and put them higher, and DFT didn't calculate them, so one may still be lower."]}, "run_times": {"this_property": ["The learned potential PET-OMat, first guess at the structure, which DFT may not use (6 atoms): 7 s on 4 vCPUs (Intel Xeon).", "The learned potential PET-OMat, screening and relaxations of candidate slabs, 3 runs (at most 112 atoms): from 25 s (1 face) to 1.7 min (12 faces) on 16 vCPUs (AMD EPYC), summing to 2.7 min.", "r²SCAN relaxation in a fixed cell (30 atoms, 30 k-points, cell with vacuum, 5 steps): 1.7 min on 4 vCPUs (Intel Xeon 6975P-C).", "r²SCAN relaxation in a fixed cell, 2 runs (cell with vacuum, 5 steps): 11 s (12 atoms, 81 k-points) and 26 s (24 atoms, 45 k-points) on 16 vCPUs (AMD EPYC).", "r²SCAN single point, 4 runs: from 29 s (6 atoms, 1,690 k-points) to 3.0 min (30 atoms, 72 k-points, cell with vacuum) on 4 vCPUs, summing to 5.1 min.", "r²SCAN single point, 2 runs (cell with vacuum): 13 s (12 atoms, 169 k-points) and 28 s (24 atoms, 104 k-points) on 16 vCPUs (AMD EPYC).", "Together these used 92 vCPU-minutes.", "These runs were for 3 cuts of its faces together."]}}